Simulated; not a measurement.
{"step": "Mo(OH)Cl4* + H* → MoCl4* + H2O*", "face": "Mo₅Si₃(110)", "about": "Part of a network of reactions for the thermal atomic layer deposition of Mo5Si3 on itself. The slab was cut from the crystal at rev-vdW-DF2's lattice (a = 9.661, c = 4.905 Å), and is 6.8 Å thick, with its lowest 39% of atoms held and Si outermost. In rev-vdW-DF2 it had the lowest surface energy of 18 endings of 3 low-index faces that aren't polar, each in its smallest cell, at chemical potentials midway between those of the film's equilibria with its two neighbouring solids. In rev-vdW-DF2's tests of this slab with Cl, CO and an adatom, a finer k-mesh than the energies' moved an energy of adsorption by up to 0.01 eV (0.7%), a wider cell (where the site was the same) by 0.010 eV (0.5%), and more held layers by 0.11 eV (5.8%), where the percentages are of those energies' mean size.", "method": "Plane-wave PAW DFT in our DFT code. rev-vdW-DF2 made the structures and vibrations, from starts that learned potentials proposed, and r²SCAN+rVV10, optB88-vdW and RPBE are single points on those structures. optB88-vdW is close kin to rev-vdW-DF2, so their agreement shows little, and RPBE has no dispersion, so it binds large fragments too weakly. A star marks what is adsorbed. Each fragment is alone in its cell on a clean face, where a film that grows is crowded and rough. Energies are electronic, with no zero-point energy unless they say so. The slab is Mo30Si24, with its lowest 21 atoms held, in a cell of 1.01 nm² by 22.5 Å, with a dipole correction. Its k-mesh is 2×2 shifted for structures and 3×3 for energies, which are extrapolated from a Gaussian smearing of 0.2 eV. Each energy had a search for lower electronic states. rev-vdW-DF2's also tested for a magnet, and the other methods have spin only where it found one. Wavenumbers are with the slab held still, so by the reduced mass the stretch of a bond to one of its atoms is too low, by up to about half where that atom is much the lighter. Reactants and products are each at their lowest found, and apart, from runs that aren't among those timed here. For a metal complex that any cycle doses, a whole silane, H2, O2, O3 and N2O, that is only among the forms in which it lands from the gas. Atoms count as bonded within 1.22 times the sum of their covalent radii plus 0.1 Å, and hollows of different stacking aren't told apart.", "search": "The learned potential PET-MAD began 36 scans and 80 guesses with the bonds half made, and refined the lowest, which it also tried at 24 other places. Another learned potential climbed from 32 copies of the lowest tops. A second search began from a low pose of Mo(OH)Cl4* that DFT had relaxed. DFT tried 2 of the lowest paths, and a lower one may exist. Moves between sites and conformers are taken to be faster than the step. One calculator jumped between all these structures, which is the likely cause of any warning on its trajectory's energy.", "known_errors": ["Against 15 barriers of small molecules on Ru, Rh, Ir and NiAl, derived from measurements (three are those of functionals that match molecular beams, one of them RPBE), the mean absolute error was 0.41 eV (46% of the mean size) in rev-vdW-DF2, 0.50 (55%) in r²SCAN+rVV10, 0.35 (39%) in optB88-vdW and 0.16 (18%) in RPBE. On average rev-vdW-DF2 put the 7 from the gas 0.56 eV (77%) too low, the 5 splittings on the surface 0.29 eV (31%) too low and the 3 recombinations 0.28 eV (22%) too high. In rev-vdW-DF2, 29 differences between them of over 0.2 eV (0.87 on average) were 58% off, and 86% had the right sign. So rev-vdW-DF2 missed our pass mark (0.2 eV and 25%, with differences under 50% off and 85% right in sign). RPBE met it. Trends between faces are barely tested. No measured case had a halogen, a precursor or a large ligand, or was on Mo or a silicide.", "In all 26 whole reactions that were checked against tabulated enthalpies (of metal halides, carbonyls and RuO₄), all four methods put the way from the gaseous precursor to the film too far uphill, by a mean 1.6 to 1.9 eV a molecule (47% to 57% of the mean size). Their spread doesn't show this error, and how it's shared among the steps is unknown.", "A random 162 steps were searched again on PET-MAD alone, about three times as hard and from another seed. In rev-vdW-DF2 its top was over 0.1 eV lower (about 14% of a typical barrier) in 24, and that much higher in 11. Only 10 of the lower ones were converged saddles that lead to the products, and those were at most 0.5 eV lower.", "As a test of the program alone, VASP made r²SCAN+rVV10 single points on the same structures for 1099 steps of smaller fragments without spin. Its barriers differed from our DFT code's by a mean 0.004 eV (0.6% of their mean size), and by at most 0.03."], "outcome": "On the lowest proposed path DFT couldn't converge this step's saddle, so the barrier is only an estimate, which may be too high or too low. The top is no stationary point: DFT relaxed it with its reacting coordinates held where PET-MAD's path was highest, and with springs on any other bond within the adsorbate that was about to part. ", "reaction_energy_eV": {"rev-vdW-DF2": 0.62, "r²SCAN+rVV10": 0.73, "optB88-vdW": 0.64, "RPBE": 0.42, "range": "0.31 eV, 51% of their mean size (0.11 eV without RPBE)", "signs": "agree"}, "in_rev-vdW-DF2": {"apart": {"Mo(OH)Cl4*": "Mo to 3 Mo and 3 Si; Cl to 2 Mo (×2); Cl to 1 Si; O to 1 Si", "H*": "H to 2 Mo", "MoCl4*": "Mo to 3 Mo and 3 Si; Cl to 1 Si; Cl to 2 Mo (×2)", "H2O*": "O to 1 Mo"}, "at_the_top": {"bonds_to_the_slab_Å": {"Mo1–Si(s)": [2.45, 2.49, 2.64], "Mo1–Mo(s)": [2.72, 3.08, 3.33], "Cl3–Si(s)": [2.67], "Cl3–Mo(s)": [2.68], "Cl4–Mo(s)": [2.47, 2.53], "Cl5–Mo(s)": [2.51], "O6–Si(s)": [1.77], "H8–Mo(s)": [2.04]}, "own_bonds_Å": {"Mo1–Cl2": 2.4, "Mo1–Cl3": 2.86, "Mo1–Cl4": 2.85, "Mo1–Cl5": 2.48, "O6–H7": 1.0}, "bader_charge_e": -1.93, "bader_charges_e": {"Mo1": 0.83, "Cl2": -0.56, "Cl3": -0.55, "Cl4": -0.53, "Cl5": -0.49, "O6": -1.28, "H7": 0.58, "H8": 0.07}, "work_function_eV": {"clean": 4.92, "with_it": 5.53}, "d_band_centre_of_the_bonded_atoms_when_clean_eV": -0.34, "largest_move_of_a_slab_atom_Å": 0.22, "wavenumbers_cm-1": "1208i 49i 65 80 84 92 96 130 151 174 177 183 186 222 237 258 262 313 350 530 720 931 1003 3240"}}, "notes": ["Past the top further bonds part, to give MoCl3* + H2O* + Cl*, so the path doesn't end at the equation's products, and any backward rate follows only from detailed balance."], "doubts": ["Some of these results are doubtful; see the notes after them."], "notes_on_the_results": {"doubts": ["MoCl4* is 0.79 eV higher in rev-vdW-DF2 in the lowest pose found with no bond past the usual limit."]}, "run_times": ["a search for a fragment's poses with the learned potential PET-MAD (61 atoms): 702 s on 16 vCPUs (Intel Xeon).", "a search for a step's saddles with the learned potential PET-MAD, 2 runs (62 atoms): 2,038 to 3,161 s each on 16 vCPUs (AMD EPYC, Intel Xeon).", "rev-vdW-DF2 search for a saddle and its ends in our DFT code, with the learned potential PET-MAD choosing the steps, 2 runs (62 atoms): 1,402 to 2,441 s each on 16 vCPUs (Intel Xeon).", "rev-vdW-DF2 relaxation of a slab in our DFT code (54 atoms): 20 s on 16 vCPUs (AMD EPYC).", "rev-vdW-DF2 single point on a slab in our DFT code, with a search for lower electronic states, 3 runs (54 to 62 atoms): 14 to 309 s each on 16 vCPUs (AMD EPYC, Intel Xeon).", "r²SCAN+rVV10 single point on a slab in our DFT code, with a search for lower electronic states, 2 runs (54 to 62 atoms): 105 to 140 s each on 16 vCPUs (AMD EPYC, Intel Xeon).", "optB88-vdW single point on a slab in our DFT code, with a search for lower electronic states, 2 runs (54 to 62 atoms): 19 to 42 s each on 16 vCPUs (AMD EPYC, Intel Xeon).", "RPBE single point on a slab in our DFT code, with a search for lower electronic states, 2 runs (54 to 62 atoms): 16 to 22 s each on 16 vCPUs (AMD EPYC).", "searches for saddles and their ends with a learned potential, and not DFT (62 atoms): 24 s on one shared H100.", "rev-vdW-DF2 force constants of an adsorbate by finite differences in our DFT code, 2 runs (62 atoms): 331 to 409 s each on 16 vCPUs (AMD EPYC, Intel Xeon)."]}